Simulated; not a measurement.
{"formula": "Mg3ZnS4", "space_group": "P-43m", "property": "doping limits", "method": {"name": "r²SCAN supercells of the charged native defects, at one k-point, corrected for their size, and set against HSE06's band edges", "program": "VASP 6.6.1, with our DFT code for the band edges and the permittivity, and pydefect 0.10.1 for the correction", "known_error": "Where two crystals' limits differed by 0.75 eV or more, the one with the lower value had reached the higher measured carrier density in 26 of 26 p-type pairs, mostly against three oxides, and 36 of 47 n-type ones, and in wide gaps the limits can be too hopeful by 0.7 eV or more."}, "notes": ["The limits are from vacancies of Mg, Zn and S; interstitial Mg, Zn and S; the antisites S on Mg, S on Zn, Mg on S and Zn on S. Net charges are in brackets, with any spin. With its electrons paired, each is taken at its usual charges, or, if it has none, at growing charges of both signs, up to one that is too great for it, and beyond 4 only as far as its ions' full charges lead. Unpaired electrons are tried where one of those states has a level for them. A listed state needn't be the defect's stable one anywhere in the gap, and at a high charge may include carriers that the host traps beside it. The supercell has 48 atoms, and its images lie 9.7 Å apart. There, at one mean-value k-point, away from Γ, VASP relaxed 65 defect structures with PBEsol, and then, with r²SCAN, each defect's best at each charge that it held. A relaxation stops, often at its first step in the second functional, once it is predicted to gain under 4 meV more in the first or 8 meV in the second, and that gain is counted. One that runs out of steps may have up to 50 meV left. The size correction (after Kumagai and Oba) uses a static permittivity of 6.8.", "A limit is the Fermi level at which the first of these native defects costs nothing, and says nothing of whether a dopant dissolves or is shallow.", "The remaining notes are on the crystal's structure and ground state.", "The gap in r²SCAN is typically 20 to 30% too narrow, by our tests."], "values": {"host_band_gap_eV": 4.1, "p_type_limit_above_valence_band_eV": 0.39, "n_type_limit_below_conduction_band_eV": -0.01, "growth_for_these_limits": "the best for each doping"}, "structure": {"cell": {"a": 5.594}, "sites": [["Mg", "3c", 0, 0.5, 0.5], ["Zn", "1a", 0, 0, 0], ["S", "4e", 0.2437, 0.2437, 0.2437]], "relaxed_in": "r²SCAN", "starting_structure": "a calculated one from the Alexandria database"}, "ground_state": {"method": "r²SCAN", "program": "our DFT code", "energy_above_hull_meV_per_atom": 35, "magnetic_order": "none"}, "notes_on_the_results": {"notes": ["Aligned by the mean electrostatic potential, HSE06's valence-band top lies 0.45 eV below r²SCAN's, and its conduction-band bottom 0.08 eV above r²SCAN's, whose gap is 3.57 eV with the supercell's settings. The chemical potentials are bounded by the crystal's competing phases, calculated in our DFT code with r²SCAN at 0 K. Any lower form of its own formula is ignored. These energies put the crystal 35 meV per atom above its competing phases of other formulas, so it is taken as level with them, which narrows the chemical potentials' range or fixes them.", "p-type limit: 0.39 eV, counted from the valence-band top into the gap. With the Fermi level there, interstitial Zn (2+) costs nothing. This is with chemical potentials, counted from the elements at 0 K, of −3.35 eV for Mg, −1.96 eV for Zn and 0.00 eV for S, in equilibrium with elemental S, solid MgS from the Materials Project and solid ZnS from the Materials Project.", "In that growth, with the Fermi level at the valence-band top, the formation energies, in the order in which the donors would pin it, are −0.77 eV for interstitial Zn (2+), −0.67 eV for interstitial Mg (2+), 0.21 eV for the S vacancy (2+), 0.47 eV for S on Mg (3+, spin 1/2), 0.51 eV for S on Mg (2+), 1.39 eV for S on Mg (4+), 1.46 eV for Mg on S (4+), 1.13 eV for S on Zn (3+, spin 1/2), 0.88 eV for S on Zn (2+), 2.18 eV for Zn on S (4+), 2.40 eV for S on Zn (4+), 2.42 eV for Zn on S (3+, spin 1/2), 2.92 eV for Mg on S (3+, spin 1/2), 1.03 eV for S on Mg (+, spin 1/2), 1.27 eV for S on Zn (+, spin 1/2), 2.83 eV for Zn on S (2+), 3.88 eV for Mg on S (2+), 2.37 eV for the S vacancy (+, spin 1/2), 2.63 eV for interstitial Mg (+, spin 1/2), 2.66 eV for interstitial Zn (+, spin 1/2), 5.13 eV for Zn on S (+, spin 1/2) and 6.42 eV for Mg on S (+, spin 1/2). Where a defect costs more at a greater charge, by these energies it never takes that charge with the Fermi level in the gap. Interstitial Zn (2+) has 4 S at 2.33 Å.", "n-type limit: −0.01 eV, counted from the conduction-band bottom into the gap, and so inside the band. Only with the Fermi level there would the Zn vacancy (2−) and the Mg vacancy (2−) cost nothing. In a gap this wide, the error in that edge leaves it open whether n-type doping is hindered. This is with chemical potentials, counted from the elements at 0 K, of −1.39 eV for Mg, 0.00 eV for Zn and −1.96 eV for S, in equilibrium with elemental Zn, solid MgS from the Materials Project and solid ZnS from the Materials Project.", "In that growth, with the Fermi level at the conduction-band bottom, the formation energies, in the order in which the acceptors would pin it, are 0.02 eV for the Zn vacancy (2−), 0.02 eV for the Mg vacancy (2−), 1.34 eV for interstitial S (2−), 3.36 eV for S on Mg (4−), 3.76 eV for S on Mg (3−, spin 1/2), 2.75 eV for the S vacancy (2−), 2.89 eV for S on Mg (2−), 4.86 eV for Zn on S (3−, spin 1/2), 6.50 eV for Zn on S (4−), 8.42 eV for Zn on S (5−, spin 1/2), 4.05 eV for Zn on S (2−), 10.46 eV for Mg on S (5−, spin 1/2), 8.44 eV for Mg on S (4−), 6.61 eV for Mg on S (3−, spin 1/2), 2.30 eV for the Mg vacancy (−, spin 1/2), 2.35 eV for the Zn vacancy (−, spin 1/2), 2.43 eV for the S vacancy (−, spin 1/2), 5.95 eV for Mg on S (2−), 3.03 eV for interstitial S (−, spin 1/2), 3.52 eV for Zn on S (−, spin 1/2), 4.55 eV for S on Mg (−, spin 1/2) and 5.13 eV for Mg on S (−, spin 1/2). Where a defect costs more at a greater charge, by these energies it never takes that charge with the Fermi level in the gap. For a lower form of Mg on S (4−) and a lower form of Zn on S (4−) there is only a rough estimate from PBEsol, by which each would pin the Fermi level later. Around the Zn vacancy (2−), its 4 nearest S (at first 2.36 Å away) move about 0.1 Å outwards.", "HSE06 often falls short in a gap this wide. DD-RSH-CAM, a hybrid whose exact exchange follows the crystal's screening in r²SCAN, puts the band edges 5.1 eV apart, by our DFT code and without spin–orbit coupling. With its edges in place of HSE06's, the same defects would give a p-type limit of 1.02 eV and an n-type limit of 0.36 eV. In our tests on four oxides and nitrides, published n-type limits lay within about 0.2 eV of DD-RSH-CAM's, and three p-type ones between the two hybrids'."]}, "run_times": {"this_property": ["Our DFT code, r²SCAN single point (8 atoms, 54 k-points): 2 s on 4 vCPUs (AMD EPYC 9R45).", "Our DFT code, HSE06 single point (8 atoms, 32 k-points): 11 s on 16 vCPUs (AMD EPYC).", "Our DFT code, r²SCAN single point with band energies (8 atoms, 108 k-points, bands at 4 k-points): 6 s on 4 vCPUs (AMD EPYC).", "Our DFT code, r²SCAN DFPT Γ-point phonons, permittivity and Born charges with their ground state (8 atoms, 54 k-points, further k-points of its own for the field's response): 38 s on 4 vCPUs (AMD EPYC).", "pydefect, finite-size charge corrections, 109 runs: 2 to 3 s each on 4 vCPUs (AMD EPYC), summing to 4.2 min.", "Our DFT code, r²SCAN DFPT permittivity and Born charges with their ground state (8 atoms, 54 k-points, further k-points of its own for the field's response): 15 s on 4 vCPUs (AMD EPYC).", "Our DFT code, RPA@r²SCAN dielectric matrix at one q-point with its ground state (8 atoms, 4 k-points, 730 empty bands, 150 eV screening cutoff): 6 s on 16 vCPUs (AMD EPYC).", "Our DFT code, DD-RSH-CAM single point (8 atoms, 32 k-points): 12 s on 16 vCPUs (AMD EPYC).", "Its runs, timed or not, include those on the perfect crystal, and any on an element, but not those behind its hull of competing phases."]}}